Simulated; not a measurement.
{"formula": "ZnSc2O4", "space_group": "Fd-3m", "property": "relaxed structure and formation energy", "method": {"name": "r²SCAN", "program": "dft", "known_error": "On oxides and halides in our tests, it missed measured formation enthalpies by 0.07 eV per atom and volumes by 1% on average. Its competing phases and elements may have used one too. Put on one zero, their energies agreed within 0.13 meV per atom in nine of ten, but about one magnetic run in fifty ended in another state."}, "notes": ["A learned potential took the relaxation's first steps, and DFT finished it. No distortion of lower symmetry was looked for, except any that an order of spins or orbitals brings, so the crystal may be unstable against one.", "The hull is built from a list of measured and predicted phases of these elements, in the same method. Most of those were relaxed by a learned potential and then loosely by DFT, which in a few left the potential's cell as it was.", "In our tests the cohesive energies of 22 transition metals missed by 0.4 eV per atom on average, and a compound carries its elements' errors in proportion.", "Our list of phases has no other structure of this formula, so none was compared.", "The gap in r²SCAN is typically 20 to 30% too narrow, by our tests."], "structure": {"origin_choice": 2, "cell": {"a": 8.727}, "sites": [["Zn", "8a", 0.125, 0.125, 0.125], ["Sc", "16d", 0.5, 0.5, 0.5], ["O", "32e", 0.2587, 0.2587, 0.2587]], "relaxed_in": "r²SCAN", "before_relaxation": {"source": "a calculated one from the Open Quantum Materials Database", "space_group": "Fd-3m", "origin_choice": 2, "cell": {"a": 8.736}, "sites": [["Zn", "8a", 0.125, 0.125, 0.125], ["Sc", "16d", 0.5, 0.5, 0.5], ["O", "32e", 0.2588, 0.2588, 0.2588]]}}, "values": {"formation_energy_eV_per_atom": -3.182, "energy_above_hull_meV_per_atom": 41, "cohesive_energy_eV_per_atom": 6.17, "band_gap_eV": 3.66, "gap_is_direct": true, "least_direct_gap_eV": 3.66, "density_g_per_cm3": 4.38, "volume_Å3_per_atom": 11.87, "magnetic_order": "none", "dimensions_of_bonding": 3, "is_polar": false, "nearest_neighbours_Å": {"Zn–O": 2.02, "Sc–O": 2.11}, "neighbours": {"Zn": "4 O at 2.02 Å [ZnO₄ tetrahedron]", "Sc": "6 O at 2.11 Å [ScO₆ octahedron, angles 86 to 94°]", "O": "1 Zn at 2.02 Å and 3 Sc at 2.11 Å"}, "shortest_distances_of_other_pairs_Å": {"Sc–Sc": 3.09, "Zn–Sc": 3.62, "Zn–Zn": 3.78}, "lowest_mixture_of_other_formulas": [{"formula": "Sc2O3", "space_group": "Ia-3", "share_of_atoms": 0.714, "formation_energy_eV_per_atom": -3.857, "structure_is_from": "the Materials Project"}, {"formula": "ZnO", "space_group": "P6_3mc", "share_of_atoms": 0.286, "formation_energy_eV_per_atom": -1.636, "structure_is_from": "the Materials Project"}], "energy_above_that_mixture_meV_per_atom": 41}, "notes_on_the_results": {"notes": ["Through its 4 O, Zn shares corners with 12 Sc. Through its 6 O, Sc shares edges with 6 Sc, and corners with 6 Zn.", "The formation energy is relative to hcp Zn, hcp Sc (ferromagnetic in r²SCAN, unlike the real metal; the moments lower that metal by about 40 meV per Sc atom) and O₂ molecules.", "The relaxed crystal is itself among the listed phases, one from OQMD.", "No moments survive from a start with parallel spins.", "The band gap is direct, at Γ."]}, "run_times": {"relaxation_and_ground_state": ["The learned potential PET-MAD, first guess at the structure, which DFT may not use (14 atoms): 13 s on 4 vCPUs (AMD EPYC).", "r²SCAN single point, 2 runs (14 atoms): 4 s (6×6×6 k-mesh) and 11 s (4×4×4 k-mesh, spin-polarised) on 4 vCPUs.", "r²SCAN relaxation (14 atoms, 4×4×4 k-mesh, 5 steps): 8 s on 4 vCPUs (Intel Xeon Platinum 8488C).", "r²SCAN single point with band energies, 2 runs (14 atoms, 4×4×4 k-mesh): 3 s (bands at 2 k-points) and 5 s (bands at 32 k-points) on 4 vCPUs (Intel Xeon 6975P-C).", "Together these used 2.9 vCPU-minutes."]}}